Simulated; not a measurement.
{"material": "amorphous SiO₂/largely crystalline HfO₂ with an oxide layer of 50% Y and 50% Zr", "family": "dipole layers between amorphous silica and largely crystalline hafnia", "design": {"dopant": "Y", "codopant": "Zr", "share": 50}, "added_cations_1e14_per_cm2": {"Y": 3.63, "Zr": 3.63}, "method": "Learned potentials made this structure. NEP89 quenched the two films, and PET-MAD relaxed them, and then, with every mass set to 25 u, melted the middle of the stack at 5000 K, held it at 3200 K for 4.5 ps, cooled it to 1400 K in 9 ps and then to 100 K, and relaxed it. r²SCAN at 500 eV (PAW, Γ point, dipole correction) then relaxed it for up to 12 steps, towards 0.12 eV/Å. Atoms tagged 0 stayed where the potentials put them, and those tagged 2 moved as one body. The undoped stacks' and crystalline oxides' values were calculated beforehand in the DFT code, with the same PAW files. A threshold shift is the vacuum step of a blank, which is the same stack with a layer of HfO₂, less this stack's.", "check_against_measurements": "This method missed its check: for six elements, differences between mean shifts were 0.32 V off, where 0.25 was allowed and predicting no change gives 0.44. That supports a large change's direction, and not its size. The other quantities are unchecked. Measured with Y alone, in other stacks: −0.14 V for 0.1 nm of its oxide, and −0.22 V for 0.7 nm (Zheng et al., IEEE Transactions on Electron Devices, 2022). No measured shift was compared for Zr.", "limits": "There is no silicon channel, gate metal or fixed charge, and the layer was put at the interface by hand. The potentials have no explicit long-range electrostatics. PET-MAD's energies favour large dipoles more than r²SCAN's do, so it probably exaggerates differences between layers. The slab's free faces can set its gap. The melt's height is fixed by an assumed volume for each oxide, which the added thickness mostly repeats.", "note": "This is one small glass. Its step scatters from glass to glass by 0.6 to 1.2 V, depending on the layer, so only the mean of many is a prediction. A state's shares are as the DFT code divides it among the atoms, and another division would give other shares.", "zero_of_the_shifts": "The blank only adds HfO₂ to HfO₂, which should shift nothing, yet its vacuum step lies 0.26 ± 0.05 V from that of the stack with no layer, for an unknown cause. So the zero of these shifts is unsure by about that much, and those from the blank were mostly more negative than the measured ones.", "threshold_shift_of_all_cells_V": {"mean": -0.286, "standard_error": 0.068, "cells": 128, "mean_from_the_stack_with_no_layer": -0.021}, "r2SCAN": {"vacuum_step_hafnia_less_silica_eV": -1.476, "slab_gap_eV": 4.235, "highest_filled_state_shares": {"Si": 0.01, "O": 0.96, "Hf": 0.01, "Zr": 0.02, "Y": 0.0}, "lowest_empty_state_shares": {"Si": 0.0, "O": 0.39, "Hf": 0.6, "Zr": 0.01, "Y": 0.0}, "threshold_shift_V": 0.855, "largest_force_left_eV_per_angstrom": 0.106, "dopants": {"Y": {"effective_coordination_number": 5.79, "oxygen_bond_angstrom": 2.284, "share_of_its_oxygens_on_Si": 0.41, "share_of_its_oxygens_on_Hf": 0.77}, "Zr": {"effective_coordination_number": 5.32, "oxygen_bond_angstrom": 2.102, "share_of_its_oxygens_on_Si": 0.5, "share_of_its_oxygens_on_Hf": 0.39}}, "Si_O_Si_bridges": 39, "oxygens_on_one_Si": 19, "O_O_bonds": 0}, "structure_from_the_learned_potentials": {"cell_angstrom": [10.5, 10.5, 29.0], "elements": "Si O O Si Si O O O O Si O O O Si O Si O Si O O O O Si O Si Si Si Si O O Si O O O Si Si Si Si O O O O Si O O O Si O O O O O O O O Si O O O O O O O O O Si O Si O Si O Si O O O Hf O O Hf O Hf Hf Hf O O Hf Hf O Hf O O O Hf O Hf O O O O O Hf Hf O O Hf O Hf O O O O O O Hf Hf O O Hf O O O O O Hf O Hf O O O Hf O Hf O O O Hf Hf O O Hf O O O O Zr O Y O Zr O O O O O Y O Zr O O Y O Y O Zr O O", "tags": "0111101011101010110111000111001100110100100001010011111111011110001000012122112121212112222112111121222122111121111221221211222222122112121121211111111111111111111111", "positions_angstrom": [[6.169, 8.598, 8.47], [4.385, 0.791, 14.039], [9.596, 3.007, 9.918], [10.108, 9.708, 10.679], [1.933, 4.816, 19.068], [3.147, 6.063, 6.71], [2.511, 7.314, 11.466], [7.966, 6.501, 5.967], [5.464, 8.134, 9.882], [0.104, 7.949, 16.01], [8.312, 3.179, 14.499], [3.481, 0.656, 8.13], [10.055, 1.241, 17.793], [1.668, 5.991, 7.401], [1.561, 8.441, 16.615], [1.436, 3.488, 6.101], [0.976, 8.969, 10.069], [3.124, 1.784, 13.664], [7.749, 8.847, 8.661], [10.108, 2.053, 12.357], [4.942, 1.3, 10.15], [3.182, 7.269, 14.147], [9.06, 3.06, 6.447], [9.16, 4.525, 7.092], [2.323, 1.757, 8.318], [9.179, 3.07, 11.504], [4.823, 4.739, 12.191], [1.441, 7.403, 10.241], [2.502, 4.258, 5.088], [5.231, 5.897, 5.31], [8.46, 7.599, 9.433], [7.654, 2.712, 11.761], [0.892, 1.212, 8.84], [1.892, 6.64, 8.88], [6.251, 7.362, 11.12], [0.216, 1.899, 13.83], [6.396, 6.218, 6.454], [2.538, 6.477, 12.897], [6.425, 4.864, 7.392], [9.197, 1.808, 7.48], [5.525, 3.805, 13.289], [5.918, 7.503, 7.31], [6.14, 3.351, 6.815], [2.119, 2.193, 6.766], [5.834, 2.175, 7.884], [2.862, 2.771, 9.474], [3.899, 4.96, 5.738], [7.259, 0.236, 13.564], [10.445, 3.09, 5.507], [4.702, 3.563, 6.066], [0.611, 3.388, 14.426], [3.327, 2.21, 12.106], [0.167, 6.457, 10.666], [7.27, 8.423, 14.949], [5.464, 6.186, 11.874], [3.972, 2.532, 10.646], [4.773, 3.918, 10.784], [9.388, 0.395, 9.826], [7.493, 2.953, 5.932], [3.313, 5.074, 12.681], [7.46, 6.633, 10.269], [9.104, 8.431, 10.647], [3.22, 2.695, 15.041], [9.209, 6.753, 8.298], [0.376, 6.528, 6.48], [5.028, 0.92, 8.549], [9.539, 4.546, 12.147], [9.854, 1.72, 8.963], [5.696, 10.062, 8.049], [9.309, 6.097, 6.85], [1.32, 4.409, 7.461], [10.155, 6.05, 12.121], [7.428, 10.105, 22.094], [7.612, 5.845, 18.168], [2.175, 2.37, 23.86], [5.679, 3.741, 22.384], [5.225, 10.054, 16.429], [7.444, 0.61, 17.963], [3.93, 6.325, 23.487], [1.968, 1.036, 19.62], [2.178, 3.74, 22.386], [7.354, 7.164, 19.836], [9.178, 8.991, 22.387], [5.617, 8.651, 20.219], [5.681, 5.18, 23.91], [9.039, 9.825, 18.486], [0.235, 1.912, 19.746], [7.427, 7.579, 21.903], [0.43, 6.326, 23.487], [0.425, 7.578, 21.902], [9.178, 7.621, 23.86], [5.54, 6.129, 19.755], [0.4, 7.44, 19.844], [5.68, 10.43, 23.91], [5.758, 9.908, 18.479], [6.355, 2.078, 15.726], [9.641, 3.854, 16.612], [3.975, 0.177, 18.767], [2.175, 7.62, 23.862], [9.196, 3.457, 20.175], [2.177, 8.99, 22.388], [7.43, 6.326, 23.486], [3.923, 7.578, 21.904], [7.225, 8.463, 18.224], [0.428, 1.077, 23.484], [0.428, 10.104, 22.096], [2.274, 9.777, 18.186], [5.683, 3.392, 20.18], [2.166, 6.13, 20.162], [9.362, 8.143, 17.086], [0.424, 2.328, 21.9], [4.426, 2.641, 17.879], [9.947, 1.295, 15.157], [7.251, 7.149, 16.451], [7.397, 2.063, 19.776], [9.178, 10.429, 23.91], [3.922, 2.328, 21.901], [4.417, 1.415, 16.227], [0.43, 4.855, 22.097], [2.179, 10.429, 23.911], [8.08, 5.738, 15.444], [5.676, 2.371, 23.856], [5.844, 0.858, 19.996], [3.974, 1.963, 19.779], [2.181, 5.178, 23.912], [3.929, 1.077, 23.485], [9.176, 2.371, 23.856], [3.929, 4.854, 22.097], [5.676, 7.621, 23.858], [9.179, 3.742, 22.384], [5.379, 6.4, 16.585], [7.429, 1.078, 23.483], [3.928, 10.104, 22.097], [8.979, 8.657, 20.197], [9.052, 0.803, 20.075], [5.678, 8.992, 22.386], [3.87, 7.28, 19.877], [7.424, 2.33, 21.9], [3.722, 8.2, 18.082], [9.297, 4.726, 18.56], [9.18, 5.18, 23.91], [9.183, 6.189, 20.073], [7.429, 4.857, 22.094], [2.272, 8.667, 20.264], [9.714, 4.943, 14.78], [0.582, 5.855, 18.486], [1.126, 2.404, 16.455], [7.607, 3.254, 18.099], [6.818, 2.285, 13.55], [10.09, 8.741, 14.708], [0.388, 6.35, 15.721], [3.141, 5.18, 17.977], [0.428, 9.253, 18.815], [1.647, 1.109, 13.736], [5.561, 4.62, 18.146], [10.081, 9.943, 12.266], [8.671, 8.911, 13.323], [6.658, 8.43, 12.271], [0.852, 3.516, 18.491], [5.599, 9.427, 14.071], [2.521, 3.642, 20.19], [3.156, 6.824, 16.338], [9.085, 6.89, 12.959], [8.322, 2.188, 16.381], [0.962, 5.996, 13.115], [2.476, 0.71, 16.743]]}, "structure_after_r2SCAN": {"cell_angstrom": [10.5, 10.5, 29.0], "elements": "Si O O Si Si O O O O Si O O O Si O Si O Si O O O O Si O Si Si Si Si O O Si O O O Si Si Si Si O O O O Si O O O Si O O O O O O O O Si O O O O O O O O O Si O Si O Si O Si O O O Hf O O Hf O Hf Hf Hf O O Hf Hf O Hf O O O Hf O Hf O O O O O Hf Hf O O Hf O Hf O O O O O O Hf Hf O O Hf O O O O O Hf O Hf O O O Hf O Hf O O O Hf Hf O O Hf O O O O Zr O Y O Zr O O O O O Y O Zr O O Y O Y O Zr O O", "tags": "0111101011101010110111000111001100110100100001010011111111011110001000012122112121212112222112111121222122111121111221221211222222122112121121211111111111111111111111", "positions_angstrom": [[6.169, 8.598, 8.47], [4.509, 0.694, 13.873], [9.559, 3.04, 9.851], [10.133, 9.719, 10.672], [2.074, 4.58, 18.901], [3.147, 6.063, 6.71], [2.484, 7.279, 11.44], [7.966, 6.501, 5.967], [5.48, 8.109, 9.881], [0.288, 7.629, 15.888], [8.346, 2.946, 14.385], [3.481, 0.656, 8.13], [10.131, 0.994, 17.586], [1.668, 5.991, 7.401], [1.73, 8.101, 16.562], [1.436, 3.488, 6.101], [0.985, 8.968, 10.052], [3.19, 1.633, 13.557], [7.749, 8.847, 8.661], [10.192, 1.978, 12.146], [4.959, 1.284, 10.144], [3.2, 7.136, 14.062], [9.06, 3.06, 6.447], [9.16, 4.525, 7.092], [2.323, 1.757, 8.318], [9.169, 3.008, 11.44], [4.869, 4.7, 12.151], [1.419, 7.396, 10.22], [2.502, 4.258, 5.088], [5.231, 5.897, 5.31], [8.474, 7.608, 9.429], [7.661, 2.605, 11.714], [0.892, 1.212, 8.84], [1.892, 6.64, 8.88], [6.284, 7.324, 11.097], [0.284, 1.608, 13.59], [6.396, 6.218, 6.454], [2.534, 6.374, 12.812], [6.425, 4.864, 7.392], [9.197, 1.808, 7.48], [5.566, 3.781, 13.263], [5.918, 7.503, 7.31], [6.14, 3.351, 6.815], [2.119, 2.193, 6.766], [5.834, 2.175, 7.884], [2.885, 2.784, 9.451], [3.899, 4.96, 5.738], [7.348, 0.147, 13.546], [10.445, 3.09, 5.507], [4.702, 3.563, 6.066], [0.693, 3.097, 14.225], [3.375, 2.215, 12.059], [0.148, 6.424, 10.601], [7.435, 8.305, 14.877], [5.485, 6.167, 11.87], [4.01, 2.539, 10.605], [4.855, 3.899, 10.731], [9.393, 0.402, 9.831], [7.493, 2.953, 5.932], [3.325, 4.988, 12.571], [7.491, 6.61, 10.244], [9.125, 8.451, 10.634], [3.234, 2.465, 14.981], [9.209, 6.753, 8.298], [0.376, 6.528, 6.48], [5.028, 0.92, 8.549], [9.524, 4.471, 12.135], [9.854, 1.72, 8.963], [5.696, 10.062, 8.049], [9.309, 6.097, 6.85], [1.32, 4.409, 7.461], [10.143, 5.982, 12.042], [7.574, 9.785, 21.843], [7.795, 5.56, 17.921], [2.321, 2.049, 23.609], [5.825, 3.42, 22.134], [5.337, 9.777, 16.167], [7.533, 0.303, 17.766], [4.076, 6.004, 23.236], [2.163, 0.75, 19.418], [2.324, 3.419, 22.136], [7.509, 6.864, 19.594], [9.324, 8.671, 22.136], [5.744, 8.339, 19.99], [5.827, 4.859, 23.66], [9.159, 9.546, 18.264], [0.37, 1.58, 19.508], [7.573, 7.259, 21.652], [0.576, 6.006, 23.236], [0.572, 7.258, 21.652], [9.324, 7.3, 23.61], [5.721, 5.829, 19.536], [0.52, 7.181, 19.586], [5.826, 10.109, 23.659], [5.823, 9.557, 18.262], [6.365, 1.911, 15.653], [9.754, 3.578, 16.425], [4.16, 0.17, 18.192], [2.321, 7.299, 23.612], [9.364, 3.121, 19.938], [2.324, 8.67, 22.138], [7.576, 6.005, 23.236], [4.069, 7.258, 21.653], [7.362, 8.184, 17.995], [0.574, 0.756, 23.234], [0.574, 9.783, 21.846], [2.432, 9.526, 17.998], [5.835, 3.083, 19.938], [2.227, 5.843, 20.056], [9.57, 7.783, 16.999], [0.57, 2.007, 21.65], [4.408, 2.574, 17.662], [9.996, 1.016, 14.911], [7.428, 6.878, 16.236], [7.506, 1.711, 19.544], [9.324, 10.109, 23.66], [4.068, 2.007, 21.65], [4.441, 1.14, 16.168], [0.576, 4.535, 21.847], [2.325, 10.108, 23.66], [8.217, 5.523, 15.149], [5.822, 2.05, 23.605], [5.906, 0.532, 19.762], [4.112, 1.757, 19.521], [2.327, 4.857, 23.661], [4.075, 0.756, 23.234], [9.322, 2.05, 23.606], [4.075, 4.534, 21.846], [5.822, 7.3, 23.608], [9.325, 3.421, 22.134], [5.56, 6.15, 16.379], [7.575, 0.757, 23.233], [4.074, 9.783, 21.846], [9.126, 8.345, 19.955], [9.18, 0.484, 19.871], [5.824, 8.671, 22.135], [3.993, 6.9, 19.625], [7.57, 2.01, 21.649], [4.022, 8.055, 17.913], [9.462, 4.42, 18.358], [9.326, 4.859, 23.66], [9.338, 5.883, 19.847], [7.575, 4.536, 21.844], [2.447, 8.359, 19.976], [9.867, 4.663, 14.619], [0.747, 5.579, 18.272], [1.18, 2.112, 16.231], [7.737, 2.963, 17.917], [6.772, 2.152, 13.477], [10.283, 8.5, 14.638], [0.555, 6.043, 15.576], [3.362, 5.147, 17.96], [0.566, 9.112, 18.651], [1.749, 0.875, 13.517], [5.759, 4.346, 17.902], [10.158, 9.95, 12.265], [8.784, 8.828, 13.314], [6.753, 8.376, 12.224], [1.032, 3.247, 18.287], [5.701, 9.302, 13.988], [2.688, 3.382, 19.968], [3.4, 6.624, 16.169], [9.1, 6.871, 12.825], [8.383, 1.908, 16.178], [0.967, 5.853, 13.008], [2.455, 0.377, 16.469]]}, "run_times": ["melt and quench of 2 cells with the learned potential PET-MAD, 64 runs (166 atoms): 2,063 to 6,118 s each on 4 vCPUs (AMD EPYC, Intel Xeon).", "r²SCAN relaxation, 128 runs (166 atoms): 125 to 1,102 s each on 16 vCPUs (AMD EPYC, Intel Xeon).", "HSE06 single point, 4 runs (166 atoms): 423 to 1,475 s each on 16 vCPUs (AMD EPYC, Intel Xeon)."]}